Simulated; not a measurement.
{"formula": "RhRuNbO6", "space_group": "P-31c", "property": "orbital make-up of the electronic states", "method": {"name": "r²SCAN, with Löwdin's projections of the states", "program": "our DFT code", "known_error": "In our tests on 61 crystals, our DFT code and VASP agreed within 0.05 eV on a centre and 1 point on a share nine times in ten, but another choice of orbitals often changes a share by 10 to 60% of itself, and typically moves a centre by 0.1 eV, or by 0.3 for an early metal's d and 0.7 for a metal's p."}, "notes": ["Our DFT code projects the states on free atoms' orbitals, made orthogonal by Löwdin's method, and our own script averages over energy, so counts and shares are approximate.", "A shell's centre is the mean energy of the middle 80% of its filled states, over all its element's atoms, and its marks are the means around their 10% and 90% points. Its count includes its share of the bonds, so a formally empty shell has one too.", "What a shell has below the lowest energy that is counted, as in the 2s bands of N, O and F, is left out, so its count can be short.", "Energies are from the Fermi level, and states are counted down to −12 eV. A shell may have gaps between its marks, so its centre is a mean and needn't be a level. Weight in a distant band can pull a mark far out, and the centre too.", "Densities of states are of both spins, and are converged to about 5%, except beside narrow peaks and in dips. Those at the Fermi level are averaged over about 0.1 eV, so beside a steep edge they take in its tail.", "The rest of the states lies in shells that aren't named, such as most elements' outer s, or in no orbital, as between the atoms. Most metals' empty p shells aren't projected on, so their neighbours' counts and shares take in part of that weight.", "The remaining notes are on the crystal's structure and ground state.", "Without a U, r²SCAN can turn an insulating oxide or halide with moments into a metal.", "r²SCAN can give a metal moments that are too large, or that the real one lacks, and can choose the wrong order."], "caution": "The crystal's structure or ground state is in some doubt; see the notes after the results.", "structure": {"cell": {"a": 4.965, "c": 9.029}, "sites": [["Rh", "2c", "1/3", "2/3", 0.25], ["Ru", "2b", 0, 0, 0], ["Nb", "2d", "2/3", "1/3", 0.25], ["O", "12i", 0.0095, 0.3307, 0.625]], "relaxed_in": "r²SCAN", "starting_structure": "a calculated one from the Alexandria database"}, "values": {"filled_shells": {"Rh 4d": {"electrons_per_atom": 7.3, "centre_eV": -3.33, "lower_mark_eV": -6.9, "upper_mark_eV": -1.0}, "Ru 4d": {"electrons_per_atom": 5.8, "centre_eV": -3.69, "lower_mark_eV": -7.5, "upper_mark_eV": -0.4}, "Nb 4d": {"electrons_per_atom": 2.6, "centre_eV": -5.39, "lower_mark_eV": -7.5, "upper_mark_eV": -1.7}, "O 2p": {"electrons_per_atom": 4.8, "centre_eV": -4.69, "lower_mark_eV": -7.2, "upper_mark_eV": -1.9}}, "states_at_the_fermi_level_per_eV_per_atom": 0.3, "mean_states_per_eV_per_atom_in_ranges_from_the_fermi_level": {"−1.5 to 0 eV": 0.49, "−0.3 to 0 eV": 0.31, "0 to 0.3 eV": 0.23, "0 to 1.5 eV": 0.17}, "shares_at_the_fermi_level_percent": {"Ru 4d": 55, "O 2p": 24, "Rh 4d": 12, "Nb 4d": 6, "the rest": 2}, "states_at_the_fermi_level_per_eV_per_atom_of_its_element": {"Rh 4d": 0.31, "Ru 4d": 1.48, "Nb 4d": 0.16, "O 2p": 0.11}}, "ground_state": {"method": "r²SCAN", "program": "our DFT code", "energy_above_hull_meV_per_atom": 66, "magnetic_order": "ferromagnetic"}, "notes_on_the_results": {"notes": ["Within 1.5 eV of the Fermi level the density of states, per eV and atom and averaged over about 0.1 eV, is highest (0.79) at −1.35 eV. It stays above half of that from −1.98 to −0.88 eV, which reaches beyond those 1.5 eV. Within 1.5 eV of the Fermi level it is lowest (0.012) at +1.20 eV.", "The remaining notes are on the crystal's structure and ground state.", "The Ru ions lie on a symmetry axis and, by a rough count from the net moment, may have their d level partly filled. Uniform strains that split it led to no clearly lower state, but no run started from a Jahn–Teller distortion that alternates from ion to ion. So r²SCAN could have missed a gap that needs such a distortion, or an order of the orbitals or charges.", "The ground state leaves out spin–orbit coupling, which is strong on Ru, and can change or remove the moments, and with them the order and any gap."]}, "run_times": {"this_property": ["Our DFT code, r²SCAN single point with density of states (18 atoms, 256 k-points, 1,800-point k-mesh for the density of states, spin-polarised): 86 s on 16 vCPUs (Intel Xeon)."]}}